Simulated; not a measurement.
{"formula": "YZnIn6", "space_group": "P4/mmm", "property": "relaxed structure and formation energy", "method": {"name": "r²SCAN", "program": "dft", "known_error": "On alloys and other crystals with few anions or none in our tests, it missed measured formation enthalpies by 0.05 eV per atom and volumes by 1.5% on average. Its competing phases and elements may have used any of our builds. Put on one zero, their energies agreed within 0.13 meV per atom in nine of ten, but about one magnetic run in fifty ended in another state."}, "notes": ["A learned potential took the relaxation's first steps, and DFT finished it. No distortion of lower symmetry was looked for, except any that an order of spins or orbitals brings, so the crystal may be unstable against one.", "The hull is built from a list of measured and predicted phases of these elements, in the same method. Most of those were relaxed by a learned potential and then loosely by DFT, which in a few left the potential's cell as it was.", "In our tests the cohesive energies of 22 transition metals missed by 0.4 eV per atom on average, and a compound carries its elements' errors in proportion.", "The states at the Fermi level are averaged over about 0.1 eV.", "A label such as In1 counts that element's sites, in the structure's order.", "The formation energy is relative to hcp Y (ferromagnetic in r²SCAN, unlike the real metal; the moments lower that metal by about 40 meV per Y atom), hcp Zn and tetragonal In.", "Our list of phases has no other structure of this formula, so none was compared."], "structure": {"cell": {"a": 6.672, "c": 4.336}, "sites": [["Y", "1a", 0, 0, 0], ["Zn", "1c", 0.5, 0.5, 0], ["In", "2f", 0, 0.5, 0], ["In", "4k", 0.2639, 0.2639, 0.5]], "relaxed_in": "r²SCAN", "before_relaxation": {"source": "a calculated one from the Alexandria database", "space_group": "P4/mmm", "cell": {"a": 6.796, "c": 4.29}, "sites": [["Y", "1a", 0, 0, 0], ["Zn", "1c", 0.5, 0.5, 0], ["In", "2f", 0, 0.5, 0], ["In", "4k", 0.2651, 0.2651, 0.5]]}}, "values": {"formation_energy_eV_per_atom": -0.18, "energy_above_hull_meV_per_atom": 92, "cohesive_energy_eV_per_atom": 2.68, "band_gap_eV": 0.0, "states_at_fermi_level_per_eV_per_atom": 0.46, "unenhanced_sommerfeld_coefficient_mJ_per_K2_per_mol_of_atoms": 1.09, "density_g_per_cm3": 7.26, "volume_Å3_per_atom": 24.12, "magnetic_order": "none", "dimensions_of_bonding": 3, "is_polar": false, "nearest_neighbours_Å": {"Zn–In": 3.11, "In–In": 3.15, "Y–In": 3.3}, "neighbours": {"Y": "12 In (8 at 3.30 and 4 at 3.34 Å) [cuboctahedron]", "Zn": "12 In (8 at 3.11 and 4 at 3.34 Å) [cuboctahedron]", "In1": "8 In at 3.21 Å, 2 Y at 3.34 Å and 2 Zn at 3.34 Å [cuboctahedron]", "In2": "2 Zn at 3.11 Å, 8 In (2 at 3.15, 4 at 3.21 and 2 at 3.52 Å) and 2 Y at 3.30 Å [cuboctahedron]"}, "lowest_mixture_of_other_formulas": [{"formula": "YIn3", "space_group": "Pm-3m", "share_of_atoms": 0.441, "formation_energy_eV_per_atom": -0.528, "structure_is_from": "the Materials Project"}, {"formula": "In", "share_of_atoms": 0.419}, {"formula": "Y2Zn17", "space_group": "R-3m", "share_of_atoms": 0.14, "formation_energy_eV_per_atom": -0.283, "structure_is_from": "the Materials Project"}], "energy_above_that_mixture_meV_per_atom": 92}, "notes_on_the_results": {"notes": ["No lower state came from starting with parallel or opposed spins."]}, "run_times": {"relaxation_and_ground_state": ["The learned potential PET-MAD, first guess at the structure, which DFT may not use (8 atoms): 10 s on 4 vCPUs (AMD EPYC).", "r²SCAN single point, 9 runs: from 9 s (8 atoms, 192 k-points, light settings) to 33 s (16 atoms, 100 k-points, spin-polarised, light settings) on 4 vCPUs (Intel Xeon), summing to 2.8 min.", "r²SCAN single point (16 atoms, 80 k-points, spin-polarised, light settings): 8 s on 16 vCPUs (Intel Xeon).", "r²SCAN relaxation (8 atoms, 192 k-points, 6 steps): 33 s on 4 vCPUs (Intel Xeon).", "r²SCAN relaxation (8 atoms, 448 k-points, 6 steps): 15 s on 16 vCPUs (AMD EPYC).", "r²SCAN single point with band energies (8 atoms, 216 k-points, bands at 127 k-points): 35 s on 4 vCPUs (Intel Xeon).", "Together these used 22 vCPU-minutes."]}}